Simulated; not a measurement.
{"formula": "Ru3Sn7", "space_group": "Im-3m", "property": "relaxed structure and ground state", "method": {"name": "r²SCAN+D3", "program": "dft", "in_general": "The crystal is relaxed with density functional theory in a plane-wave PAW code, using r²SCAN+D3, with spin. That is r²SCAN, a meta-GGA functional, with the D3(BJ) correction for dispersion forces. DFT starts from a learned potential's guess (PET-MAD or PET-OMat) where that lies near the starting structure, and from the starting structure too where the guess goes far. A few collinear magnetic orders are tried wherever a moment survives, and the relaxation keeps the starting symmetry unless such an order lowers it. All this is at 0 K, for perfectly ordered crystals, without zero-point energy, spin–orbit coupling or a Hubbard U. D3 adds an attraction between pairs of atoms, whose strength goes by their elements and their numbers of neighbours. It is used with Becke–Johnson damping and without its three-body term. D4 has one, but its pair terms differ too, since they depend on charges and have other fitted numbers. In the binding between layers, chains or molecules, that difference outweighed the triples in about half of 38 crystals that we compared. For some elements the pairs' strength can change abruptly with the number of neighbours, which put steps of up to 75 meV per atom in the energies of their measured crystals as we scaled the cells. Such steps turned up with Cr, Mn, Fe, Co, Ni, Ge, Mo, Tc, Ru, Pd, In, Sn, W, Re, Tl and Pb, though seldom with some of them.", "caveats": ["Grey tin, the reference for Sn, really lies about 0.02 eV per atom below white tin, the metal (Mehl et al., arXiv:2010.07168), and r²SCAN makes that 0.13. So a metal's formation energy can be about 0.1 eV too high for each Sn atom, as our fit to measured intermetallics also finds, with a wide scatter. That changes its energy above competing phases only as far as elemental Sn is one of those competing phases."]}, "notes": ["Grey tin, the reference for Sn, really lies about 0.02 eV per atom below white tin, the metal (Mehl et al., arXiv:2010.07168), and r²SCAN makes that 0.13. So a metal's formation energy can be about 0.1 eV too high for each Sn atom, as our fit to measured intermetallics also finds, with a wide scatter. That changes its energy above competing phases only as far as elemental Sn is one of those competing phases.", "The dispersion term of r²SCAN+D3 can change abruptly with an atom's number of neighbours. As we scaled measured crystals' cells, this put steps of up to 7 meV per atom in the energies of some with Ru, and of up to 6 meV per atom in the energies of some with Sn. We didn't check this crystal or its elements' references for such a step. One could make its cell and energy wrong."], "values": {"volume_Å3_per_atom": 20.44, "density_g_per_cm3": 9.21, "formation_energy_eV_per_atom": -0.204, "band_gap_eV": 0.0, "magnetic_order": "none"}, "structure": {"cell": {"a": 9.351}, "sites": [["Ru", "12e", 0.3449, 0, 0], ["Sn", "12d", 0.25, 0, 0.5], ["Sn", "16f", 0.1608, 0.1608, 0.1608]], "relaxed_in": "r²SCAN+D3", "starting_structure": "a measured one from the Crystallography Open Database", "before_relaxation": {"space_group": "Im-3m", "cell": {"a": 9.353}, "sites": [["Ru", "12e", 0.3451, 0, 0], ["Sn", "12d", 0.25, 0, 0.5], ["Sn", "16f", 0.1611, 0.1611, 0.1611]]}}, "measured": ["Measured at an unlisted temperature: a = 9.353 Å (Eriksson and Lanner, Acta Crystallographica E, 2001; COD 2200583). The relaxed volume is 0.1% smaller. In the measured cell, the relaxed fractional coordinates put every atom within 0.01 Å of its measured place."], "notes_on_the_results": {"notes": ["Relaxed Ru₃Sn₇: space group Im-3m, 20 atoms in the primitive cell, 20.44 Å³ per atom, 9.21 g/cm³", "Neighbours: Ru has 8 Sn (4 at 2.74 and 4 at 2.75 Å) and 1 Ru at 2.90 Å. Sn1 has 4 Ru at 2.75 Å and 4 Sn at 3.31 Å. Sn2 has 3 Ru at 2.74 Å and 4 Sn (1 at 2.89 and 3 at 3.01 Å).", "Formation energy: −0.204 eV per atom, from hcp Ru (space group P6_3/mmc) and grey Sn (space group Fd-3m).", "Magnetism: no moments. No lower state came from starting with parallel spins.", "Band gap (r²SCAN+D3): none, so it is a metal. The density of states at the Fermi level, averaged over about 0.1 eV, is 0.41 per eV per atom."]}, "run_times": {"this_calculation": ["r²SCAN+D3 single point, 5 runs (20 atoms): from 16 s (5×5×5 k-mesh, light settings) to 30 s (6×6×6 k-mesh) on 4 vCPUs (Intel Xeon), summing to 2.1 min.", "r²SCAN+D3 relaxation, 2 runs (20 atoms): 26 s (5×5×5 k-mesh, 4 steps) and 27 s (4×4×4 k-mesh, 5 steps) on 16 vCPUs (Intel Xeon).", "r²SCAN+D3 single point with band energies (20 atoms, 5×5×5 k-mesh, bands at 29 k-points): 24 s on 16 vCPUs (Intel Xeon).", "s-dftd3, D3 dispersion energies at several volumes (20 atoms): 1 s on 4 vCPUs (Intel Xeon).", "Together these used 29 vCPU-minutes."]}}